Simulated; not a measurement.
{"formula": "NdOF", "space_group": "R-3m", "property": "Seebeck coefficient against doping and temperature", "of": {"carriers": "holes"}, "method": {"name": "Boltzmann equation at a constant relaxation time, on r²SCAN's bands with spin–orbit coupling", "program": "VASP 6.6.1 and BoltzTraP2 26.3.1", "known_error": "In our only tests with gaps over 1 eV in r²SCAN, on three oxides and TiCoSb, whose gaps reach 2.2 eV, it fell short of all 14 measured coefficients, typically by a third."}, "notes": ["The bands are VASP's, with its own PAW files, since our DFT code can't give spin–orbit coupling with the PAW files that we made to hold 4f in the core. So their gap without the coupling can differ from the ground state's.", "BoltzTraP2 interpolated the bands from 110 k-points that symmetry leaves distinct, and misses further points near the edges by about 1 meV.", "Each mass is that of one parabolic band with as many holes and the same conductivity or Seebeck coefficient.", "While one sign of carrier conducts, the coefficient depends on how the relaxation time changes with energy, and not on its length. The second set of values has scattering in proportion to the density of states, which in doped crystals missed measurements by more, nearly always falling short, and sometimes had the wrong sign.", "Doping only moves the Fermi level in the static crystal's bands, which is crude at 10²¹ per cm³. Phonon drag and polarons are left out, and whether the crystal can be so doped or so heated isn't calculated.", "The remaining notes are on the crystal's structure and ground state.", "Nd is calculated as trivalent, with its 4f electrons held in the core, so their moment and levels are left out. Its PAW file is pslibrary's, regenerated with an added f projector that was set by agreement with VASP.", "The gap in r²SCAN is usually too narrow, but the 4f levels that are left out, above all Pr's and Tb's, can really lie inside a wide gap, and make the real one narrower still."], "caution": "Some of these results are doubtful; see the notes after them.", "structure": {"cell": {"a": 3.967, "c": 19.748}, "sites": [["Nd", "6c", 0, 0, 0.242], ["O", "6c", 0, 0, 0.1216], ["F", "6c", 0, 0, 0.3698]], "relaxed_in": "r²SCAN", "starting_structure": "a measured one from the Crystallography Open Database"}, "values": {"net_doping_per_cm3": [1e+18, 1e+19, 1e+20, 1e+21], "seebeck_coefficient_microvolt_per_K": {"300 K": [713, 515, 316, 122], "600 K": [770, 572, 373, 175], "900 K": [799, 601, 402, 203]}, "seebeck_coefficient_with_scattering_by_density_of_states_microvolt_per_K": {"300 K": [706, 508, 310, 116], "600 K": [759, 560, 362, 162], "900 K": [783, 584, 386, 184]}, "seebeck_coefficient_by_axis_microvolt_per_K": {"a": {"300 K": [713, 515, 316, 122], "600 K": [770, 571, 373, 174], "900 K": [798, 600, 401, 202]}, "c": {"300 K": [731, 534, 337, 150], "600 K": [946, 749, 552, 375], "900 K": [1010, 812, 613, 409]}}, "conductivity_over_relaxation_time_1e18_per_ohm_m_s": {"300 K": [0.011, 0.11, 1.1, 11], "600 K": [0.01, 0.1, 1.0, 10], "900 K": [0.0091, 0.091, 0.91, 8.7]}, "conductivity_over_relaxation_time_by_axis_1e18_per_ohm_m_s": {"a": {"300 K": [0.017, 0.17, 1.7, 16], "600 K": [0.016, 0.16, 1.6, 15], "900 K": [0.014, 0.14, 1.4, 13]}, "c": {"300 K": [3.5e-05, 0.00035, 0.0035, 0.037], "600 K": [6e-05, 0.00061, 0.0062, 0.075], "900 K": [0.00014, 0.0014, 0.014, 0.17]}}, "fermi_level_below_the_valence_band_top_eV": {"300 K": [-0.16, -0.1, -0.04, 0.04], "600 K": [-0.36, -0.24, -0.12, 0.02], "900 K": [-0.58, -0.4, -0.22, -0.03]}, "conductivity_mass_in_electron_masses": {"300 K": [2.5, 2.5, 2.5, 2.6], "600 K": [2.7, 2.7, 2.7, 2.8], "900 K": [3.1, 3.1, 3.1, 3.2]}, "seebeck_mass_in_electron_masses": {"300 K": [5.5, 5.5, 5.4, 4.6], "600 K": [4.3, 4.3, 4.2, 3.8], "900 K": [3.6, 3.6, 3.5, 3.3]}, "highest_power_factor_over_relaxation_time_1e10_W_per_m_K2_s": {"300 K": 18, "600 K": 31, "900 K": 36}, "doping_at_that_power_factor_per_cm3": {"300 K": 6e+20, "600 K": 1e+21, "900 K": 1e+21}, "seebeck_coefficient_at_that_power_factor_microvolt_per_K": {"300 K": 169, "600 K": 178, "900 K": 203}, "gap_of_these_bands_eV": 4.91}, "ground_state": {"method": "r²SCAN", "program": "our DFT code", "energy_above_hull_meV_per_atom": 0, "magnetic_order_without_4f_moments": "none"}, "notes_on_the_results": {"notes": ["The bands have a gap of 4.91 eV, against a gap of 4.93 eV without spin–orbit coupling. The 4f electrons of Nd are held in the core. That leaves out their moments, which would scatter the carriers, and their levels, which may lie in the gap and trap them.", "Within 0.3 eV of their top, the valence bands have maxima at a point near k = (0.33, 0.33, 0.5) (2 valleys) and at Γ (one valley, 0.28 eV lower). Here k is in the reciprocal axes of the conventional cell. Valleys with a barrier of under 15 meV between them count as one.", "The values without an axis are for grains of all orientations side by side. It can conduct under 5% as well along c as it does at best, so the coefficient there is of little use.", "The highest power factor is sought among the dopings of 10¹⁷ to 10²¹ per cm³ that give the coefficient the carriers' own sign, and leave the Fermi level within 0.5 eV of the gap. At 900 K it is still rising at one of those limits."]}, "run_times": {"this_property": ["VASP, r²SCAN single point, 2 runs (6 atoms): 25 s (64 k-points, light settings) and 50 s (256 k-points) on 4 vCPUs (AMD EPYC).", "VASP, r²SCAN single point with band energies (6 atoms, 108 k-points, bands at 107 k-points): 1.7 min on 4 vCPUs (AMD EPYC).", "VASP, r²SCAN+SOC single point with band energies, 2 runs (6 atoms, 108 k-points): 3.1 min (bands at 58 k-points) and 3.5 min (bands at 76 k-points) on 16 vCPUs.", "BoltzTraP2, band interpolation and Boltzmann transport (6 atoms, 5 bands, 110 irreducible k-points): 6 s on 4 vCPUs (AMD EPYC).", "BoltzTraP2, band interpolation and search for valleys (6 atoms, 5 bands, 110 irreducible k-points): 3 s on 4 vCPUs (AMD EPYC).", "Together these used 2.0 vCPU-hours."]}}